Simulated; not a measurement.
{"step": "CCOH* → CCO* + H*", "face": "RuAl(110)", "about": "Part of a network of reactions for the thermal atomic layer deposition of RuAl on itself. The slab was cut from the crystal at rev-vdW-DF2's lattice (a = 2.993 Å), and is 6.3 Å thick, with its lowest 50% of atoms held and Al and Ru outermost. In rev-vdW-DF2 its surface energy is 42% above that of the lowest face that was tried, (100), at chemical potentials midway between those of the film's equilibria with its two neighbouring solids. In rev-vdW-DF2's tests of this slab with Cl, CO and an adatom, a finer k-mesh than the energies' moved an energy of adsorption by up to 0.007 eV (0.4%), a wider cell (where the site was the same) by 0.01 eV (0.6%), and more held layers by 0.05 eV (2.7%), where the percentages are of those energies' mean size. The clean slab has no moment in rev-vdW-DF2, but r²SCAN+rVV10 has a magnetic state that is 1 meV an atom lower, which isn't used.", "method": "Plane-wave PAW DFT in our DFT code. rev-vdW-DF2 made the structures and vibrations, from starts that learned potentials proposed, and r²SCAN+rVV10, optB88-vdW and RPBE are single points on those structures. optB88-vdW is close kin to rev-vdW-DF2, so their agreement shows little, and RPBE has no dispersion, so it binds large fragments too weakly. A star marks what is adsorbed. Each fragment is alone in its cell on a clean face, where a film that grows is crowded and rough. Energies are electronic, with no zero-point energy unless they say so. The slab is Al32Ru32, with its lowest 32 atoms held, in a cell of 1.01 nm² by 22.5 Å, with a dipole correction. Its k-mesh is 2×2 shifted for structures and 3×3 for energies, which are extrapolated from a Gaussian smearing of 0.2 eV. Each energy had a search for lower electronic states. rev-vdW-DF2's also tested for a magnet, and the other methods have spin only where it found one. Wavenumbers are with the slab held still, so by the reduced mass the stretch of a bond to one of its atoms is too low, by up to about half where that atom is much the lighter. Reactants and products are each at their lowest found, and apart, from runs that aren't among those timed here. Atoms count as bonded within 1.22 times the sum of their covalent radii plus 0.1 Å, and hollows of different stacking aren't told apart.", "search": "The learned potential PET-MAD began 18 scans and 40 guesses with the bonds half made, and refined the lowest, which it also tried at 24 other places. Another learned potential climbed from 32 copies of the lowest tops. DFT tried 2 of the lowest paths, and a lower one may exist. Moves between sites and conformers are taken to be faster than the step. One calculator jumped between all these structures, which is the likely cause of any warning on its trajectory's energy.", "known_errors": ["Against 15 barriers of small molecules on Ru, Rh, Ir and NiAl, derived from measurements (three are those of functionals that match molecular beams, one of them RPBE), the mean absolute error was 0.41 eV (46% of the mean size) in rev-vdW-DF2, 0.50 (55%) in r²SCAN+rVV10, 0.35 (39%) in optB88-vdW and 0.16 (18%) in RPBE. On average rev-vdW-DF2 put the 7 from the gas 0.56 eV (77%) too low, the 5 splittings on the surface 0.29 eV (31%) too low and the 3 recombinations 0.28 eV (22%) too high. In rev-vdW-DF2, 29 differences between them of over 0.2 eV (0.87 on average) were 58% off, and 86% had the right sign. So rev-vdW-DF2 missed our pass mark (0.2 eV and 25%, with differences under 50% off and 85% right in sign). RPBE met it. Trends between faces are barely tested. No measured case had a halogen, a precursor or a large ligand, or was on Mo or a silicide.", "A random 162 steps were searched again on PET-MAD alone, about three times as hard and from another seed. In rev-vdW-DF2 its top was over 0.1 eV lower (about 14% of a typical barrier) in 24, and that much higher in 11. Only 10 of the lower ones were converged saddles that lead to the products, and those were at most 0.5 eV lower.", "As a test of the program alone, VASP made r²SCAN+rVV10 single points on the same structures for 1099 steps of smaller fragments without spin. Its barriers differed from our DFT code's by a mean 0.004 eV (0.6% of their mean size), and by at most 0.03."], "outcome": "The top is a saddle that was converged on DFT's forces, with a negative curvature along its mode. DFT relaxations from its two sides gave the structures before and after it. Those could stop at 0.05 eV/Å, so either may be a shelf and no true minimum.", "top_above_the_reactants_eV": {"rev-vdW-DF2": 0.87, "r²SCAN+rVV10": 0.95, "optB88-vdW": 0.89, "RPBE": 1.04, "range": "0.17 eV, 18% of their mean size (0.08 eV without RPBE)"}, "reaction_energy_eV": {"rev-vdW-DF2": -0.75, "r²SCAN+rVV10": -0.8, "optB88-vdW": -0.83, "RPBE": -0.78, "range": "0.08 eV, 10% of their mean size (0.08 eV without RPBE)", "signs": "agree"}, "rates": {"about": "By transition-state theory, at kT/h over the highest in free energy of the top and the two sides, with no tunnelling, diffusion or count of equivalent paths. Where two fragments meet, a constant is per site, and is to be multiplied by both coverages. The adsorbate's atoms vibrate harmonically on a rigid slab, with imaginary modes and those under 50 cm⁻¹ raised to that, which understates the entropy of what is loosely bound.", "°C": [200, 300, 400], "forward": {"rev-vdW-DF2_zero_point_change_to_the_top_eV": -0.2, "rev-vdW-DF2_prefactor_over_the_top_at_300_°C_per_s": "2.7e+12", "log10_rate_constant_per_s": {"rev-vdW-DF2": [5.3, 6.6, 7.5], "r²SCAN+rVV10": [4.5, 5.9, 6.9], "optB88-vdW": [5.1, 6.4, 7.4], "RPBE": [3.5, 5.1, 6.2], "range": [1.8, 1.5, 1.3], "range_without_RPBE": [0.8, 0.7, 0.6]}}, "backward": {"rev-vdW-DF2_zero_point_change_to_the_top_eV": -0.09, "rev-vdW-DF2_prefactor_over_the_top_at_300_°C_per_s": "1.6e+12", "log10_rate_constant_per_s": {"rev-vdW-DF2": [-4.2, -1.3, 0.8], "r²SCAN+rVV10": [-5.5, -2.4, -0.2], "optB88-vdW": [-5.2, -2.1, 0.0], "RPBE": [-6.3, -3.1, -0.8], "range": [2.1, 1.8, 1.6], "range_without_RPBE": [1.3, 1.1, 1.0]}}}, "in_rev-vdW-DF2": {"apart": {"CCOH*": "C to 1 Al and 2 Ru; C to 1 Ru", "CCO*": "C to 1 Al and 2 Ru", "H*": "H to 2 Ru"}, "along_the_path": {"before": {"eV_against_the_top_on_the_structures_mesh": -0.89, "parting_O3–H4_Å": 0.98, "bonded": "C to 1 Al and 2 Ru; C to 1 Ru"}, "top": {"eV_against_the_top_on_the_structures_mesh": 0.0, "parting_O3–H4_Å": 1.31, "bonded": "C to 1 Al and 2 Ru; C to 1 Ru; H to 1 Ru"}, "after": {"eV_against_the_top_on_the_structures_mesh": -1.62, "parting_O3–H4_Å": 4.17, "bonded": "C to 1 Al and 2 Ru; H to 2 Ru"}}, "at_the_top": {"bonds_to_the_slab_Å": {"C1–Ru(s)": [1.98, 2.1], "C1–Al(s)": [2.23], "C2–Ru(s)": [1.98], "H4–Ru(s)": [2.0]}, "own_bonds_Å": {"C1–C2": 1.37, "C2–O3": 1.26}, "bader_charge_e": -0.87, "bader_charges_e": {"C1": -0.65, "C2": 0.56, "O3": -1.03, "H4": 0.25}, "work_function_eV": {"clean": 4.91, "with_it": 5.21}, "d_band_centre_of_the_bonded_atoms_when_clean_eV": -0.83, "largest_move_of_a_slab_atom_Å": 0.19, "wavenumbers_cm-1": "1527i 88 195 244 366 410 439 594 656 993 1078 1648", "structure_Å": "C1 0.00 0.00 1.34; C2 -0.65 -1.14 1.75; O3 -1.25 -1.89 2.57; H4 -1.75 -2.75 1.72; Al(s) -1.40 1.16 0.05; Ru(s) 1.22 1.00 0.14; Ru(s) -0.40 -1.38 -0.20; Ru(s) -2.20 -3.82 0.08"}}, "run_times": ["a search for a fragment's poses with the learned potential PET-MAD (68 atoms): 503 s on 16 vCPUs (Intel Xeon).", "a search for a step's saddles with the learned potential PET-MAD (68 atoms): 945 s on 16 vCPUs (AMD EPYC).", "rev-vdW-DF2 search for a saddle and its ends in our DFT code, with the learned potential PET-MAD choosing the steps (68 atoms): 762 s on 16 vCPUs (Intel Xeon).", "rev-vdW-DF2 relaxation of a slab in our DFT code (64 atoms): 22 s on 16 vCPUs (AMD EPYC).", "rev-vdW-DF2 single point on a slab in our DFT code, with a search for lower electronic states, 3 runs (64 to 68 atoms): 40 to 566 s each on 16 vCPUs (AMD EPYC, Intel Xeon).", "r²SCAN+rVV10 single point on a slab in our DFT code, with a search for lower electronic states, 2 runs (64 to 68 atoms): 60 to 112 s each on 16 vCPUs (AMD EPYC).", "optB88-vdW single point on a slab in our DFT code, with a search for lower electronic states, 2 runs (64 to 68 atoms): 61 to 110 s each on 16 vCPUs (Intel Xeon).", "RPBE single point on a slab in our DFT code, with a search for lower electronic states, 2 runs (64 to 68 atoms): 22 to 38 s each on 16 vCPUs (Intel Xeon).", "searches for saddles and their ends with a learned potential, and not DFT (68 atoms): 17 s on one shared H100.", "rev-vdW-DF2 force constants of an adsorbate by finite differences in our DFT code (68 atoms): 581 s on 16 vCPUs (Intel Xeon)."]}